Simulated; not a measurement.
{"formula": "Ru2AsP3", "space_group": "Pm", "property": "electronic permittivity and Born charges", "method": {"name": "HSE06 perturbation theory, with the ions held, on the structure from r²SCAN", "program": "dft", "known_error": "In our tests of HSE06 on 19 crystals without moments, the electronic permittivity was typically 2% from the measured one, and at worst 35% too low."}, "notes": ["The indices and the reflectance, at normal incidence, hold well below the gap and above the vibrations, and the polarisability is by Clausius and Mossotti's relation. A single permittivity is a mean over directions, and the single index and the reflectance follow from the mean electronic permittivity. The principal indices are listed lowest first, and the birefringence is their spread.", "Tensors have x along a and y in the plane of a and b, and a Born tensor is that of the atom at its site's listed position, with a row for each direction of the field. An element's sites are numbered in the structure's order.", "The structure's stability wasn't tested in HSE06."], "caution": "Some of these results are doubtful; see the notes after them.", "values": {"electronic_permittivity": 15.6, "refractive_index": 3.94, "principal_refractive_indices": [3.743, 4.017, 4.064], "birefringence": 0.321, "reflectance_below_the_gap": 0.355, "electronic_polarisability_Å3_per_formula_unit": 18.0, "electronic_permittivity_tensor": [[16.2, 0, -0.2], [0, 14.0, 0], [-0.2, 0, 16.4]], "born_charges_e": [{"site": "Ru1", "mean": -5.63, "tensor": [[-5.57, 0, -0.38], [0, -6.74, 0], [-1.34, 0, -4.59]]}, {"site": "Ru2", "mean": -5.66, "tensor": [[-5.89, 0, 0.14], [0, -6.69, 0], [0.98, 0, -4.41]]}, {"site": "As", "mean": 2.74, "tensor": [[2.74, 0, -0.07], [0, 3.47, 0], [0.05, 0, 1.99]]}, {"site": "P1", "mean": 2.92, "tensor": [[2.98, 0, -0.1], [0, 3.26, 0], [0.16, 0, 2.52]]}, {"site": "P2", "mean": 2.78, "tensor": [[2.86, 0, 0.2], [0, 3.33, 0], [0.11, 0, 2.16]]}, {"site": "P3", "mean": 2.86, "tensor": [[2.87, 0, 0.22], [0, 3.37, 0], [0.04, 0, 2.33]]}]}, "structure": {"cell": {"a": 5.197, "b": 2.923, "c": 5.98, "beta": 90.81}, "sites": [["Ru", "1a", 0, 0, 0], ["Ru", "1b", 0.4843, 0.5, 0.5135], ["As", "1a", 0.8341, 0, 0.3807], ["P", "1a", 0.1681, 0, 0.6423], ["P", "1b", 0.332, 0.5, 0.134], ["P", "1b", 0.6586, 0.5, 0.882]], "relaxed_in": "r²SCAN", "starting_structure": "a calculated one from the Open Quantum Materials Database"}, "ground_state": {"method": "r²SCAN", "program": "dft", "energy_above_hull_meV_per_atom": 14, "magnetic_order": "none"}, "notes_on_the_results": {"notes": ["Where the gap without exact exchange is narrow or closed, as it is here, HSE06's electronic permittivity can be far off.", "The remaining notes are on the crystal's structure and ground state.", "In r²SCAN, a gap as narrow as this crystal's is often half the real one, or less."]}, "run_times": {"this_property": ["HSE06 single point (6 atoms, 90 k-points): 13 s on 16 vCPUs (AMD EPYC).", "HSE06 DFPT permittivity and Born charges with their ground state (6 atoms, 90 k-points, 360-point k-mesh for the field's response in a reduced basis, 1,800-point k-mesh for the sum of the electric susceptibility, 24-point k-mesh for the exact exchange in that response): 9.3 min on 32 vCPUs (AMD EPYC).", "Together these used 5.0 vCPU-hours."]}}